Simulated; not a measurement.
{"material": "amorphous Si₈₁B₁₉ oxynitride with 31% N", "family": "silicate glasses and oxynitrides", "design": {"base": "Si", "second": "B", "second_percent": 19, "third": null, "third_percent": 0, "fourth": null, "fourth_percent": 0, "nitrogen": 31}, "nominal_atomic_percent": {"B": 7.17, "N": 19.3, "O": 42.96, "Si": 30.57}, "method": "One cell of this glass, which learned potentials quenched from the melt and DFT then relaxed. One cell's values scatter about the glass's. Springs kept the hot anions from pairing. So fast a quench leaves more disorder than a real glass has, and the composition may really crystallise or unmix. VASP then calculated the cells in r²SCAN+rVV10 at one k-point, without spin. A cell counts as relaxed if no force is over 0.15 eV/Å. A learned potential proposes how the ions follow a strain or a field, and directions in which it slides are pinned. That can leave one cell's modulus a fifth too high. The moduli are Voigt's averages, an upper bound. Neighbours are counted within 1.32 times the cation's usual distance to its three nearest anions, and their means are over the cations. The mean bond length averages each kind of bond's median. The formation energy is from the elements' crystals and molecules, whose runs had their own cutoff and k-meshes, with no correction. The electrons' responses are plain r²SCAN's. The spectrum is of independent electrons on a finer mesh, with the empty bands raised by HSE06's shift. Tauc's line is fitted where α is 30,000 to 200,000 per cm, and no gap is given where it ends well below the cells' lowest transitions. The index is at 633 nm, from ε∞ in a finite field, with that spectrum's dispersion.", "check_against_measurements": {"summary": "Against measurements on dense films and bulk glasses of oxides and oxynitrides, this method's mean error, and its root-mean-square error in a change, were: density 1% low and 5% (45 cases); Young's modulus 18% low and 21% (29 cases); index 1% high and 3% (34 cases); dielectric constant κ 3% low and 37% (76 cases); Tauc gap 13% low and 23% (31 cases, and 1 with no value). Over amorphous materials of all sorts, they were 1% high and 2% for 50 bond lengths, and 1% high and 13% for 53 coordination numbers. No formation energy or thermal conductivity was compared.", "properties": {"density": {"bar": "met", "least_change_taken_as_resolved": "12%"}, "Young's modulus": {"bar": "missed, with an error in a change of 21% (23% among films), against a bar of 11% and 64% for predicting no change", "least_change_taken_as_resolved": "26%"}, "refractive index": {"bar": "missed, with an error in a change of 4.1% among films, against a bar of 3.5% and 19% for predicting no change", "least_change_taken_as_resolved": "7%"}, "dielectric constant κ": {"bar": "missed, with an error in a change of 37% (45% among films), against a bar of 15% and 90% for predicting no change", "least_change_taken_as_resolved": "45%"}, "Tauc gap": {"bar": "missed, with an error in a change of 23%, against a bar of 9% and 39% for predicting no change", "least_change_taken_as_resolved": "26%"}, "mean bond length": {"bar": "missed, with an error in a change of 2.7% among films, against a bar of 2% and 22% for predicting no change", "least_change_taken_as_resolved": "4%"}, "mean coordination number": {"bar": "missed, with an error in a change of 13% (15% among films), against a bar of 10% and 69% for predicting no change", "least_change_taken_as_resolved": "17%"}}}, "caution": "Some of these results are doubtful; see the notes after them.", "atoms_in_the_cell": {"B": 7, "N": 19, "O": 42, "Si": 30}, "density_g_per_cm3": 2.29, "youngs_modulus_gpa": 92.758, "mean_coordination": 3.784, "mean_bond_length_angstrom": 1.628, "formation_energy_ev_per_atom": -2.189, "bulk_modulus_gpa": 56.316, "shear_modulus_gpa": 37.846, "failures": [], "structure_from_the_learned_potential": {"cubic_cell_side_angstrom": 11.056, "positions_angstrom": {"B": [[10.332, 2.996, 1.818], [8.798, 10.694, 9.725], [10.57, 7.605, 6.8], [6.987, 0.101, 0.378], [2.001, 9.785, 1.197], [8.334, 0.084, 5.867], [5.044, 6.948, 2.467]], "N": [[5.247, 8.406, 6.506], [7.367, 4.299, 8.343], [3.755, 7.542, 2.713], [10.16, 0.119, 9.799], [8.056, 0.505, 10.623], [10.344, 4.181, 2.563], [10.37, 6.76, 5.678], [6.262, 7.216, 3.274], [6.611, 0.804, 1.55], [9.564, 0.426, 5.695], [0.89, 7.496, 7.199], [2.922, 9.231, 6.689], [1.894, 9.237, 2.587], [7.342, 7.194, 8.096], [6.251, 1.26, 3.852], [8.174, 5.429, 4.27], [3.454, 9.848, 0.933], [1.549, 1.258, 9.801], [10.163, 1.928, 1.138]], "O": [[5.453, 3.154, 1.746], [9.302, 2.877, 9.873], [4.529, 0.347, 10.277], [4.581, 0.178, 5.651], [7.059, 11.005, 6.058], [1.065, 4.842, 6.071], [7.542, 5.865, 10.469], [7.832, 3.234, 2.734], [5.226, 5.947, 1.509], [3.041, 6.402, 6.031], [1.696, 3.656, 8.351], [4.647, 8.383, 10.199], [3.085, 3.476, 10.455], [5.344, 4.719, 3.745], [9.053, 7.734, 3.352], [4.837, 10.091, 3.192], [1.49, 7.13, 4.357], [9.71, 8.449, 7.444], [8.145, 9.769, 8.954], [7.372, 9.716, 3.032], [6.284, 9.945, 0.229], [6.101, 6.03, 5.865], [9.294, 7.687, 9.946], [10.238, 4.52, 7.974], [5.015, 10.66, 8.027], [3.053, 6.137, 10.708], [0.988, 10.149, 0.406], [0.969, 6.624, 1.99], [7.871, 7.859, 5.558], [0.958, 4.63, 0.467], [9.749, 6.035, 0.818], [6.116, 2.475, 6.254], [1.296, 9.629, 8.993], [0.072, 2.461, 6.678], [6.271, 1.806, 8.743], [3.191, 7.476, 8.389], [3.201, 4.486, 1.826], [7.836, 7.871, 1.114], [8.57, 2.472, 7.343], [5.206, 5.949, 9.172], [3.741, 2.034, 8.379], [9.36, 3.056, 4.847]], "Si": [[4.05, 6.956, 9.737], [0.571, 3.905, 7.265], [4.779, 4.536, 2.198], [4.46, 9.978, 6.692], [3.72, 7.653, 6.691], [1.251, 6.456, 5.81], [9.518, 1.463, 10.735], [4.704, 9.892, 10.871], [6.655, 7.427, 6.529], [0.801, 10.899, 9.982], [5.919, 1.06, 5.452], [8.922, 4.038, 3.635], [8.621, 8.266, 8.595], [2.582, 4.686, 0.306], [4.851, 0.989, 8.851], [9.003, 3.681, 8.54], [6.592, 2.236, 2.455], [6.236, 10.861, 2.886], [9.73, 2.044, 6.033], [6.826, 5.821, 9.02], [6.463, 5.799, 4.274], [0.001, 5.432, 1.507], [1.95, 7.544, 2.902], [9.005, 6.923, 4.768], [8.605, 6.885, 0.107], [3.645, 9.253, 2.507], [2.418, 2.502, 9.288], [6.868, 2.805, 7.646], [1.857, 8.665, 7.897], [7.617, 8.143, 2.699]]}}, "structure_relaxed_by_dft": {"cubic_cell_side_angstrom": 11.041, "positions_angstrom": {"B": [[10.331, 2.97, 1.822], [8.78, 10.693, 9.697], [10.553, 7.602, 6.796], [6.977, 0.103, 0.376], [1.994, 9.792, 1.197], [8.307, 0.05, 5.873], [5.04, 6.935, 2.463]], "N": [[5.242, 8.403, 6.464], [7.362, 4.302, 8.329], [3.751, 7.518, 2.727], [10.144, 0.13, 9.769], [8.043, 0.513, 10.61], [10.338, 4.162, 2.564], [10.362, 6.753, 5.675], [6.263, 7.2, 3.265], [6.604, 0.797, 1.55], [9.534, 0.411, 5.726], [0.886, 7.491, 7.193], [2.915, 9.216, 6.673], [1.896, 9.22, 2.584], [7.325, 7.191, 8.087], [6.239, 1.261, 3.844], [8.164, 5.413, 4.274], [3.451, 9.84, 0.935], [1.542, 1.275, 9.777], [10.166, 1.89, 1.155]], "O": [[5.446, 3.152, 1.726], [9.292, 2.881, 9.874], [4.533, 0.351, 10.262], [4.552, 0.206, 5.646], [7.023, 10.987, 6.047], [1.06, 4.826, 6.055], [7.524, 5.858, 10.461], [7.819, 3.231, 2.721], [5.229, 5.935, 1.493], [3.043, 6.38, 6.022], [1.709, 3.676, 8.348], [4.637, 8.367, 10.186], [3.106, 3.477, 10.441], [5.324, 4.717, 3.739], [9.055, 7.718, 3.35], [4.837, 10.06, 3.199], [1.49, 7.116, 4.356], [9.693, 8.448, 7.433], [8.121, 9.772, 8.921], [7.377, 9.708, 3.038], [6.274, 9.925, 0.236], [6.095, 6.014, 5.869], [9.28, 7.676, 9.928], [10.234, 4.521, 7.978], [5.004, 10.638, 8.01], [3.035, 6.137, 10.695], [0.982, 10.155, 0.404], [0.969, 6.605, 1.988], [7.864, 7.853, 5.545], [0.949, 4.619, 0.45], [9.73, 6.026, 0.826], [6.113, 2.491, 6.238], [1.313, 9.62, 8.995], [0.074, 2.455, 6.687], [6.279, 1.789, 8.719], [3.184, 7.468, 8.37], [3.187, 4.485, 1.828], [7.825, 7.87, 1.112], [8.566, 2.473, 7.341], [5.185, 5.936, 9.144], [3.744, 2.035, 8.358], [9.341, 3.029, 4.843]], "Si": [[4.034, 6.944, 9.718], [0.576, 3.901, 7.263], [4.771, 4.531, 2.188], [4.444, 9.971, 6.666], [3.721, 7.64, 6.664], [1.246, 6.442, 5.81], [9.508, 1.462, 10.73], [4.7, 9.878, 10.857], [6.647, 7.423, 6.516], [0.796, 10.9, 9.961], [5.9, 1.075, 5.442], [8.912, 4.021, 3.634], [8.601, 8.266, 8.582], [2.575, 4.679, 0.305], [4.852, 0.985, 8.835], [8.995, 3.685, 8.541], [6.58, 2.233, 2.443], [6.23, 10.841, 2.885], [9.722, 2.022, 6.034], [6.809, 5.818, 9.009], [6.453, 5.788, 4.273], [11.039, 5.412, 1.506], [1.945, 7.53, 2.902], [8.997, 6.908, 4.766], [8.59, 6.879, 0.11], [3.645, 9.228, 2.503], [2.429, 2.513, 9.273], [6.864, 2.809, 7.635], [1.853, 8.66, 7.885], [7.616, 8.132, 2.701]]}}, "notes_on_the_results": {"known_limit": "Over the 6 cells of amorphous Si₈₁B₁₉ oxynitride with 31% N, 9 of the 42 B atoms have only two neighbours. The learned potential's fast quench often leaves such atoms, so boron's coordination here, and the properties that depend on it, needn't be a real glass's."}, "run_times": ["melt and quench on the learned potential PET-MAD-S 1.6 (with VASP's single points, to correct its pressure), 6 runs (98 to 101 atoms): 2,831 to 6,245 s each on 4 vCPUs (AMD EPYC, Intel Xeon).", "r²SCAN+rVV10 relaxation in VASP, 6 runs (98 to 101 atoms): 183 to 441 s each on 16 vCPUs (AMD EPYC, Intel Xeon).", "r²SCAN response to a field in VASP, 4 runs (98 atoms): 1,190 to 1,614 s each on 16 vCPUs (AMD EPYC).", "r²SCAN+rVV10 force constants in VASP, 4 runs (98 atoms): 482 to 572 s each on 16 vCPUs (AMD EPYC, Intel Xeon).", "r²SCAN+rVV10 elastic constants in VASP, 6 runs (98 to 101 atoms): 541 to 1,002 s each on 16 vCPUs (AMD EPYC, Intel Xeon).", "HSE06 levels in VASP, 4 runs (98 atoms): 89 to 134 s each on 16 vCPUs (AMD EPYC, Intel Xeon).", "r²SCAN optical spectrum in VASP, 4 runs (98 atoms): 289 to 363 s each on 16 vCPUs (Intel Xeon).", "r²SCAN response to a field in VASP (again, by damped steps, as the Born charges had missed their sum rule) (98 atoms): 1,971 s on 16 vCPUs (Intel Xeon)."]}